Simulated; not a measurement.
{"formula": "PtCuSi", "space_group": "F-43m", "property": "orbital make-up of the electronic states", "method": {"name": "r²SCAN, with Löwdin's projections of the states", "program": "our DFT code", "known_error": "In our tests on 61 crystals, our DFT code and VASP agreed within 0.05 eV on a centre and 1 point on a share nine times in ten, but another choice of orbitals often changes a share by 10 to 60% of itself, and typically moves a centre by 0.1 eV, or by 0.3 for an early metal's d and 0.7 for a metal's p."}, "notes": ["Our DFT code projects the states on free atoms' orbitals, made orthogonal by Löwdin's method, and our own script averages over energy, so counts and shares are approximate.", "A shell's centre is the mean energy of the middle 80% of its filled states, over all its element's atoms, and its marks are the means around their 10% and 90% points. Its count includes its share of the bonds, so a formally empty shell has one too.", "Energies are from the Fermi level, and states are counted down to −12 eV, or −17 for Si 3p. A shell may have gaps between its marks, so its centre is a mean and needn't be a level. Weight in a distant band can pull a mark far out, and the centre too.", "Densities of states are of both spins, and are converged to about 5%, except beside narrow peaks and in dips. Those at the Fermi level are averaged over about 0.1 eV, so beside a steep edge they take in its tail.", "The rest of the states lies in shells that aren't named, such as most elements' outer s, or in no orbital, as between the atoms. Most metals' empty p shells aren't projected on, so their neighbours' counts and shares take in part of that weight.", "These states are calculated without spin–orbit coupling, which would split Pt 5d."], "structure": {"cell": {"a": 5.596}, "sites": [["Pt", "4a", 0, 0, 0], ["Cu", "4b", 0.5, 0.5, 0.5], ["Si", "4c", 0.25, 0.25, 0.25]], "relaxed_in": "r²SCAN", "starting_structure": "a calculated one from the Open Quantum Materials Database"}, "values": {"filled_shells": {"Pt 5d": {"electrons_per_atom": 9.0, "centre_eV": -4.42, "lower_mark_eV": -6.6, "upper_mark_eV": -2.1}, "Cu 3d": {"electrons_per_atom": 9.7, "centre_eV": -3.63, "lower_mark_eV": -5.2, "upper_mark_eV": -2.6}, "Si 3p": {"electrons_per_atom": 3.1, "centre_eV": -4.89, "lower_mark_eV": -7.2, "upper_mark_eV": -0.8}}, "states_at_the_fermi_level_per_eV_per_atom": 0.4, "mean_states_per_eV_per_atom_in_ranges_from_the_fermi_level": {"−1.5 to 0 eV": 0.38, "−0.3 to 0 eV": 0.42, "0 to 0.3 eV": 0.39, "0 to 1.5 eV": 0.35}, "shares_at_the_fermi_level_percent": {"Si 3p": 38, "Pt 5d": 29, "Cu 3d": 11, "the rest": 21}, "states_at_the_fermi_level_per_eV_per_atom_of_its_element": {"Pt 5d": 0.35, "Cu 3d": 0.13, "Si 3p": 0.45}}, "ground_state": {"method": "r²SCAN", "program": "our DFT code", "energy_above_hull_meV_per_atom": 58, "magnetic_order": "none"}, "notes_on_the_results": {"notes": ["Within 1.5 eV of the Fermi level the density of states, per eV and atom and averaged over about 0.1 eV, is highest (0.43) at −0.95 eV. Within 1.5 eV of the Fermi level it is lowest (0.28) at the lower end of that range."]}, "run_times": {"this_property": ["Our DFT code, r²SCAN single point with density of states (3 atoms, 11×11×11 k-mesh, 20×20×20 k-mesh for the density of states): 11 s on 4 vCPUs (AMD EPYC)."]}}